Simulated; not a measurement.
{"formula": "YbRhO3", "space_group": "Cmcm", "property": "relaxed structure and formation energy", "method": {"name": "r²SCAN", "program": "our DFT code", "known_error": "On oxides and halides in our tests, it missed measured formation enthalpies by 0.07 eV per atom and volumes by 1% on average. Its competing phases and elements may have used any of our builds. Put on one zero, their energies agreed within 0.13 meV per atom in nine of ten, but about one magnetic run in fifty ended in another state."}, "notes": ["A learned potential took the relaxation's first steps, and DFT finished it. No distortion of lower symmetry was looked for, except any that an order of spins or orbitals brings, so the crystal may be unstable against one.", "The values with spin–orbit coupling rest on a further run, with no atom moved and the spins started along c. All the others leave it out. In our tests on six compounds, our DFT code and VASP differed by 0.01 eV per atom on average in the coupling's effect on the formation energy.", "The hull is built from a list of measured and predicted phases of these elements, in the same method. Most of those were relaxed by a learned potential and then loosely by DFT, which in a few left the potential's cell as it was.", "In our tests the cohesive energies of 22 transition metals missed by 0.4 eV per atom on average, and a compound carries its elements' errors in proportion.", "A label such as O1 counts that element's sites, in the structure's order.", "The formation energy is relative to fcc Yb, fcc Rh and O₂ molecules.", "r²SCAN binds trivalent Yb too weakly, by about 0.6 eV for each Yb atom beyond its usual error, and divalent YbCl₂ by 0.4, in our tests against measurement. It also puts Yb's filled 4f levels too high, which narrows the gap of a compound of divalent Yb or closes it.", "r²SCAN can give a metal moments that are too large, or that the real one lacks, and can choose the wrong order."], "caution": "Some of these results are doubtful; see the notes after them.", "values": {"formation_energy_eV_per_atom": -2.202, "energy_above_hull_meV_per_atom": 23, "cohesive_energy_eV_per_atom": 5.4, "band_gap_eV": 0.0, "states_at_fermi_level_per_eV_per_atom": 0.56, "unenhanced_sommerfeld_coefficient_mJ_per_K2_per_mol_of_atoms": 1.32, "density_g_per_cm3": 9.86, "volume_Å3_per_atom": 10.92, "magnetic_order": "antiferromagnetic", "kind_of_order_is_decided_in_this_method": false, "net_moment_μB_per_formula_unit": 0.0, "formation_energy_with_spin_orbit_eV_per_atom": -2.226, "band_gap_with_spin_orbit_eV": 0.0, "states_at_fermi_level_with_spin_orbit_per_eV_per_atom": 0.59, "dimensions_of_bonding": 3, "is_polar": false, "nearest_neighbours_Å": {"Rh–O": 2.0, "Yb–O": 2.2}, "neighbours": {"Yb": "8 O (2 at 2.20, 4 at 2.40 and 2 at 2.44 Å) and 2 Rh at 2.99 Å [1 more O at 3.26 Å]", "Rh": "6 O (2 at 2.00 and 4 at 2.08 Å) and 2 Yb at 2.99 Å [RhO₆ octahedron, angles 81 to 99°]", "O1": "2 Rh at 2.00 Å and 2 Yb at 2.20 Å", "O2": "2 Rh at 2.08 Å (99° apart) and 3 Yb (2 at 2.40 and 1 at 2.44 Å)"}, "shortest_distances_of_other_pairs_Å": {"Yb–Yb": 3.17, "Rh–Rh": 3.17}, "lowest_mixture_of_other_formulas": [{"formula": "YbRh2O5", "space_group": "Pnma", "share_of_atoms": 0.686, "formation_energy_eV_per_atom": -1.737, "structure_is_by_analogy": true}, {"formula": "Yb2O3", "space_group": "Ia-3", "share_of_atoms": 0.286, "formation_energy_eV_per_atom": -3.469, "structure_is_from": "the Materials Project"}, {"formula": "Rh", "share_of_atoms": 0.029}], "energy_above_that_mixture_meV_per_atom": -20}, "structure": {"cell": {"a": 3.166, "b": 9.566, "c": 7.209}, "sites": [["Yb", "4c", 0, 0.2492, 0.25], ["Rh", "4a", 0, 0, 0], ["O", "4c", 0, 0.9088, 0.25], ["O", "8f", 0, 0.3646, 0.5515]], "relaxed_in": "r²SCAN", "before_relaxation": {"source": "a calculated one from the Open Quantum Materials Database", "space_group": "Cmcm", "cell": {"a": 3.11, "b": 9.571, "c": 7.248}, "sites": [["Yb", "4c", 0, 0.2484, 0.25], ["Rh", "4a", 0, 0, 0], ["O", "4c", 0, 0.9202, 0.25], ["O", "8f", 0, 0.3685, 0.5535]]}}, "notes_on_the_results": {"notes": ["The states at the Fermi level are averaged over about 0.1 eV. Its bands overlap so little that this average may be what gives it most of them, so they and the Sommerfeld coefficient are only rough.", "Through its 8 O, Yb shares faces with 2 Yb, edges with 4 Yb and 6 Rh, and corners with 4 Rh. Through its 6 O, Rh shares edges with 6 Yb and 2 Rh, and corners with 4 Yb and 2 Rh (Rh–O–Rh 128°).", "The crystal lies 23 meV per atom above another structure of this formula, one built by analogy with a form of TmRhO₃, in space group Pnma. That structure has a formation energy of −2.224 eV per atom and 11.2 Å³ per atom, and is listed with 20 atoms in its primitive cell. On its own mesh of k-points, that structure's gap is 0.2 eV in r²SCAN (a full calculation may find another magnetic order, and a gap that differs by about 1 eV).", "The relaxed crystal is itself among the listed phases, one built by analogy with a form of CaRhO₃.", "The magnetic order is undecided, since the states that were compared may fill their orbitals differently.", "Any gap is under 0.05 eV, as the valence and conduction bands touch or nearly do. They are at most 0.04 eV apart.", "With an open 4f shell on Yb, the crystal may really have a gap: in our tests r²SCAN left none in NaYbS₂, to which HSE06 gave 2.2 eV."]}, "run_times": {"relaxation_and_ground_state": ["The learned potential PET-MAD, first guess at the structure, which DFT may not use (10 atoms): 13 s on 4 vCPUs (AMD EPYC).", "Our DFT code, r²SCAN single point, 4 runs (10 atoms): from 16 s (96 k-points, spin-polarised) to 29 s (288 k-points, spin-polarised, light settings) on 4 vCPUs (Intel Xeon), summing to 90 s.", "Our DFT code, r²SCAN single point, 14 runs (spin-polarised): from 7 s (20 atoms, 144 k-points, light settings) to 2.2 min (20 atoms, 432 k-points) on 16 vCPUs, summing to 8.5 min.", "Our DFT code, r²SCAN relaxation, 7 runs (spin-polarised): from 11 s (10 atoms, 324 k-points, 7 steps) to 56 s (20 atoms, 180 k-points, 4 steps) on 16 vCPUs, summing to 3.8 min.", "Our DFT code, r²SCAN single point with band energies (20 atoms, 432 k-points, bands at 199 k-points, spin-polarised): 95 s on 16 vCPUs (Intel Xeon).", "Our DFT code, r²SCAN single point with density of states (20 atoms, 108 k-points, 864-point k-mesh for the density of states, spin-polarised): 77 s on 16 vCPUs (Intel Xeon).", "Our DFT code, r²SCAN+SOC single point with density of states (20 atoms, 108 k-points, 864-point k-mesh for the density of states): 7.4 min on 16 vCPUs (AMD EPYC).", "Together these used 6.2 vCPU-hours."]}}